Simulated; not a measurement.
{"molecule": "RuCpCl(CO)", "what": "How carbonylchloro(cyclopentadienyl)ruthenium ionises, takes up an electron and breaks into ions, in the gas", "formula": "C6H5ClORu", "ligands": {"Cp": "cyclopentadienyl", "CO": "carbonyl"}, "about": "Each species is calculated as one molecule in vacuum, in its lowest form found. Molecules are chosen to fill series, and some have never been made.", "series": ["The ions of MCpCl(CO), in the gas", "The ions of RuCp(CO)X, in the gas", "The ions of RuCpCl(CO)ₙ, in the gas", "Ions by the loss of Cp from MCpCl(CO), in the gas", "Ions by the loss of Cp from RuCp(CO)X, in the gas", "Ions by the loss of Cp from RuCpCl(CO)ₙ, in the gas", "Ions by the loss of Cl from MCpCl(CO), in the gas", "Ions by the loss of X from RuCp(CO)X, in the gas", "Ions by the loss of Cl from RuCpCl(CO)ₙ, in the gas", "Ions by the loss of CO from MCpCl(CO), in the gas", "Ions by the loss of CO from RuCp(CO)X, in the gas"], "method": {"program": "PySCF 2.15.1, with density fitting. Our own code converges most of its orbitals, by direct minimisation, moves the atoms, and does some of its sums in a faster order.", "structures": "Relaxed in ωB97X-D3(BJ) and def2-TZVP (def2-SVP on C and H past 12 atoms), with core potentials beyond Kr, and with diffuse s and p functions for an anion. Differences of its forces gave the harmonic vibrations. Hirshfeld's charges and spins rest on spherical, spin-restricted Hartree–Fock atoms in their ground configurations, with fractional fillings.", "search": "A neutral's shapes, conformers and spins were searched with the learned potential OrbMol-v2, and then with DFT. Each ion was relaxed in its likely spins, first in def2-SVP, from the neutral's structure, from forms that the potential proposed and, with up to 8 atoms, from stretched and bent ones. It's the lowest form that any start reached, even if its bonds changed. Other isomers weren't searched for, and may lie lower.", "energies": "Differences of single points on those structures, with all electrons and scalar relativity (X2C), in x2c-TZVPPall with diffuse s, p and d functions (on H, x2c-TZVPall with a diffuse s). Each electronic state is the lowest found in ωB97X-D3(BJ), and the other methods start from it. Open shells are unrestricted, and so is a singlet where that was found to lower it. The main method is ωB97M-V, whose VV10 term is added after convergence, and B2GP-PLYP is a double hybrid. Each species has the spin that is lowest in ωB97M-V, unless all three other functionals put another lower. PBE0, and r²SCAN more so, tend to spread a hole or an extra electron too widely, which makes such ions too stable. An anion counts only if it holds its electron, in ωB97M-V and at its own structure, since the energy of one that doesn't depends on the basis.", "shared_terms": "Every method's value includes the same spin–orbit shift, from two-component X2C with Boettger's screening, in a split-valence basis, with 30% exact and 70% non-collinear Slater exchange, whose spin part is scaled where a transition metal's spin would otherwise change. In tests that scaling itself lowered a state by up to 0.14 eV (2% of an ionisation energy), and which states had it isn't recorded. The shift can also miss much of a degenerate level's lowering, which matters most in small radicals of heavy metals. Adiabatic values and thresholds are for 0 K, with the same unscaled zero-point energies. Vertical ones have none. An affinity is positive where the anion lies below the neutral.", "neutrals_whose_search_was_refined_in_PBE0-D3(BJ)_in_dft": ["RuCpCl(CO)", "Cp", "RuCp(CO)", "CO"]}, "checks_against_measurements": ["On 24 measured vertical ionisation energies of transition metals' compounds (d⁰ and d¹⁰ halides and oxides, metallocenes and two carbonyls), ωB97M-V is off by a mean of 0.22 eV (2.3%), which passes the limit of 5% that was set beforehand, as do its trends. It had no case like this one, so this counts as unchecked.", "On 23 measured adiabatic ionisation energies of transition metals' compounds (small oxides, carbonyls, Cp compounds and three monofluorides), ωB97M-V is off by a mean of 0.22 eV (2.9%), which passes the limit of 5% that was set beforehand, as do its trends. It had no case like this one, so this counts as unchecked.", "On 36 measured adiabatic electron affinities of transition metals' compounds (mostly oxides and carbonyls, with only two halides), ωB97M-V is off by a mean of 0.20 eV (9.8%), which passes the limit of 12% that was set beforehand, as do its trends. It had no case like this one, so this counts as unchecked.", "On 14 measured vertical detachment energies (two thirds of them of metal halides' closed-shell anions), ωB97M-V is off by a mean of 0.13 eV (2.7%), but that is too few to judge. It gave no value for 1 more. Its mean signed error is -2.0%, and its largest is 0.22 eV. Its differences between related molecules are 17% off, and 5 of the 5 that are clearly not zero have the right sign. The other methods' mean errors are PBE0-D3(BJ) 11.1% on 14, r²SCAN-D4 15.0% on 14, B2GP-PLYP-D3(BJ) 5.4% on 14, CCSD(T) 1.2% on 14.", "On 16 measured thresholds of dissociative ionisation (of halomethanes, three hydrides and three carbonyls), ωB97M-V is off by a mean of 0.25 eV (2.1%), which passes the limit of 3% that was set beforehand, as do its trends. It had no case like this one, so this counts as unchecked.", "Vertical affinities and the other thresholds have no check of their own."], "check_of_the_search": "120 of these molecules, of up to 25 atoms, were drawn at random and calculated again from other starts, with twice the search. Of 63 main-group ones, 59 kept their ionisation energies and adiabatic affinity within 0.05 eV (about 0.5% of an ionisation energy), and in 1 a value changed by over 0.2 eV or only one search found the ion. Of 57 with a transition metal, 54 kept their ionisation energies and adiabatic affinity within 0.05 eV (about 0.5% of an ionisation energy), and in none a value changed by over 0.2 eV or only one search found the ion.", "check_in_a_second_code": "Psi4 1.11 repeated ωB97M-V's single points for 56 small molecules drawn at random, from its own first guess and with no search for the electronic state. Of 99 adiabatic ionisation energies and affinities, 88 agree within 0.02 eV (about 0.2% of an ionisation energy, or 1% of an affinity), and 9 differ by over 0.1 eV. In 8 of those Psi4's total energies are the higher, as they would be if it stopped in a higher state. The median difference is 0.3 meV. ", "doubts": ["Some of these results are doubtful; see the notes after them."], "ionisation": {"vertical_ionisation_energy": {"eV": {"ωB97M-V": 8.15, "PBE0-D3(BJ)": 8.07, "r²SCAN-D4": 8.0, "B2GP-PLYP-D3(BJ)": 8.26}, "agreement": "They agree on its sign, and span 0.26 eV (3% of ωB97M-V's).", "of_which_eV": {"spin–orbit": -0.01}}, "adiabatic_ionisation_energy": {"eV": {"ωB97M-V": 7.86, "PBE0-D3(BJ)": 7.84, "r²SCAN-D4": 7.83, "B2GP-PLYP-D3(BJ)": 7.99}, "agreement": "They agree on its sign, and span 0.16 eV (2% of ωB97M-V's).", "of_which_eV": {"zero-point": 0.0, "spin–orbit": -0.01}}, "the_ion's_relaxation_from_the_neutral's_structure_in_ωB97M-V_eV": -0.3, "the_orbital_that_is_emptied_in_ωB97M-V": {"percent_on": {"Ru 4d": 61, "Cl 3p": 18, "C 2p": 11}, "rms_radius_Å": 1.7, "without_that_electron_it_is_a": "doublet"}}, "attachment": {"vertical_electron_affinity": {"eV": {"ωB97M-V": 1.37, "PBE0-D3(BJ)": 1.41, "r²SCAN-D4": 1.42, "B2GP-PLYP-D3(BJ)": 1.4}, "agreement": "They agree on its sign, and span 0.05 eV (4% of ωB97M-V's).", "of_which_eV": {"spin–orbit": -0.01}}, "adiabatic_electron_affinity": {"eV": {"ωB97M-V": 1.76, "PBE0-D3(BJ)": 1.77, "r²SCAN-D4": 1.83, "B2GP-PLYP-D3(BJ)": 1.77}, "agreement": "They agree on its sign, and span 0.07 eV (4% of ωB97M-V's).", "of_which_eV": {"zero-point": 0.06, "spin–orbit": 0.0}}, "anion's_vertical_detachment_energy": {"eV": {"ωB97M-V": 2.05, "PBE0-D3(BJ)": 2.06, "r²SCAN-D4": 2.02, "B2GP-PLYP-D3(BJ)": 2.04}, "agreement": "They agree on its sign, and span 0.04 eV (2% of ωB97M-V's).", "of_which_eV": {"spin–orbit": -0.01}}, "the_ion's_relaxation_from_the_neutral's_structure_in_ωB97M-V_eV": -0.32, "the_extra_electron's_orbital_in_the_relaxed_anion_in_ωB97M-V": {"percent_on": {"Ru 4d": 58, "C 2p": 30, "Cl 3p": 7}, "rms_radius_Å": 1.8, "without_that_electron_it_is_a": "singlet"}}, "breaking": {"a_threshold_is": "The least energy that an electron has to bring, for two parts at rest in their lowest forms. An ion can appear later than that, since no barrier or rate of breaking is calculated, and attachment happens only at the molecule's resonances, which aren't calculated either. A negative threshold means that the step gives out energy. To break a bond into neutrals or an ion pair, an electron usually has to excite the molecule first, which can take several eV more than the energy given. Only the breaks that are listed were calculated, and another, such as one within a ligand or the loss of H2 or HX, may need less.", "breaks": [{"parts": [{"species": "RuCl(CO)", "name": "carbonylchlororuthenium", "spins": {"RuCl(CO)": "quartet", "RuCl(CO)⁺": "triplet", "RuCl(CO)⁻": "triplet"}, "in_ωB97M-V_eV": {"adiabatic ionisation energy": 8.45, "adiabatic electron affinity": 2.43}}, {"species": "Cp", "name": "cyclopentadienyl radical", "spins": {"Cp": "doublet", "Cp⁺": "triplet", "Cp⁻": "singlet"}, "in_ωB97M-V_eV": {"adiabatic ionisation energy": 8.32, "adiabatic electron affinity": 1.78}}], "thresholds": [{"bond dissociation energy at 0 K": "RuCpCl(CO) → RuCl(CO) + Cp", "eV": {"ωB97M-V": 4.04, "PBE0-D3(BJ)": 3.91, "r²SCAN-D4": 4.02, "B2GP-PLYP-D3(BJ)": 4.45}, "agreement": "They agree on its sign, and span 0.54 eV (13% of ωB97M-V's).", "of_which_eV": {"zero-point": -0.22, "spin–orbit": -0.01}}, {"dissociative ionisation": "e⁻ + RuCpCl(CO) → RuCl(CO)⁺ + Cp + 2 e⁻", "eV": {"ωB97M-V": 12.48, "PBE0-D3(BJ)": 12.47, "r²SCAN-D4": 12.53, "B2GP-PLYP-D3(BJ)": 13.06}, "agreement": "They agree on its sign, and span 0.59 eV (5% of ωB97M-V's).", "of_which_eV": {"zero-point": -0.2, "spin–orbit": -0.01}, "dissociation_energy_of_RuCpCl(CO)⁺_into_these_in_ωB97M-V_eV": 4.62}, {"dissociative ionisation": "e⁻ + RuCpCl(CO) → RuCl(CO) + Cp⁺ + 2 e⁻", "eV": {"ωB97M-V": 12.36, "PBE0-D3(BJ)": 12.16, "r²SCAN-D4": 12.22, "B2GP-PLYP-D3(BJ)": 12.64}, "agreement": "They agree on its sign, and span 0.48 eV (4% of ωB97M-V's).", "of_which_eV": {"zero-point": -0.14, "spin–orbit": -0.01}, "dissociation_energy_of_RuCpCl(CO)⁺_into_these_in_ωB97M-V_eV": 4.5}, {"dissociative attachment": "e⁻ + RuCpCl(CO) → RuCl(CO)⁻ + Cp", "eV": {"ωB97M-V": 1.61, "PBE0-D3(BJ)": 1.47, "r²SCAN-D4": 1.44, "B2GP-PLYP-D3(BJ)": 1.75}, "agreement": "They agree on its sign, and span 0.31 eV (19% of ωB97M-V's).", "of_which_eV": {"zero-point": -0.22, "spin–orbit": -0.03}, "dissociation_energy_of_RuCpCl(CO)⁻_into_these_in_ωB97M-V_eV": 3.37}, {"dissociative attachment": "e⁻ + RuCpCl(CO) → RuCl(CO) + Cp⁻", "eV": {"ωB97M-V": 2.26, "PBE0-D3(BJ)": 2.18, "r²SCAN-D4": 2.33, "B2GP-PLYP-D3(BJ)": 2.61}, "agreement": "They agree on its sign, and span 0.43 eV (19% of ωB97M-V's).", "of_which_eV": {"zero-point": -0.22, "spin–orbit": -0.01}, "dissociation_energy_of_RuCpCl(CO)⁻_into_these_in_ωB97M-V_eV": 4.01}, {"ion pair": "e⁻ + RuCpCl(CO) → RuCl(CO)⁻ + Cp⁺ + e⁻", "eV": {"ωB97M-V": 9.93, "PBE0-D3(BJ)": 9.71, "r²SCAN-D4": 9.63, "B2GP-PLYP-D3(BJ)": 9.94}, "agreement": "They agree on its sign, and span 0.31 eV (3% of ωB97M-V's).", "of_which_eV": {"zero-point": -0.14, "spin–orbit": -0.03}}]}, {"parts": [{"species": "RuCp(CO)", "name": "carbonyl(cyclopentadienyl)ruthenium", "spins": {"RuCp(CO)": "doublet", "RuCp(CO)⁺": "singlet", "RuCp(CO)⁻": "triplet"}, "in_ωB97M-V_eV": {"adiabatic ionisation energy": 6.39, "adiabatic electron affinity": 1.09}}, {"species": "Cl", "name": "chlorine atom", "spins": {"Cl": "doublet", "Cl⁺": "triplet", "Cl⁻": "singlet"}, "in_ωB97M-V_eV": {"adiabatic ionisation energy": 12.99, "adiabatic electron affinity": 3.59}}], "thresholds": [{"bond dissociation energy at 0 K": "RuCpCl(CO) → RuCp(CO) + Cl", "eV": {"ωB97M-V": 4.05, "PBE0-D3(BJ)": 4.03, "r²SCAN-D4": 4.14, "B2GP-PLYP-D3(BJ)": 4.16}, "agreement": "They agree on its sign, and span 0.13 eV (3% of ωB97M-V's).", "of_which_eV": {"zero-point": -0.07, "spin–orbit": -0.04}}, {"dissociative ionisation": "e⁻ + RuCpCl(CO) → RuCp(CO)⁺ + Cl + 2 e⁻", "eV": {"ωB97M-V": 10.44, "PBE0-D3(BJ)": 10.53, "r²SCAN-D4": 10.73, "B2GP-PLYP-D3(BJ)": 10.53}, "agreement": "They agree on its sign, and span 0.29 eV (3% of ωB97M-V's).", "of_which_eV": {"zero-point": -0.03, "spin–orbit": -0.04}, "dissociation_energy_of_RuCpCl(CO)⁺_into_these_in_ωB97M-V_eV": 2.58}, {"dissociative ionisation": "e⁻ + RuCpCl(CO) → RuCp(CO) + Cl⁺ + 2 e⁻", "eV": {"ωB97M-V": 17.03, "PBE0-D3(BJ)": 17.01, "r²SCAN-D4": 17.17, "B2GP-PLYP-D3(BJ)": 17.05}, "agreement": "They agree on its sign, and span 0.16 eV (1% of ωB97M-V's).", "of_which_eV": {"zero-point": -0.07, "spin–orbit": -0.02}, "dissociation_energy_of_RuCpCl(CO)⁺_into_these_in_ωB97M-V_eV": 9.17}, {"dissociative attachment": "e⁻ + RuCpCl(CO) → RuCp(CO)⁻ + Cl", "eV": {"ωB97M-V": 2.95, "PBE0-D3(BJ)": 2.83, "r²SCAN-D4": 2.8, "B2GP-PLYP-D3(BJ)": 2.77}, "agreement": "They agree on its sign, and span 0.18 eV (6% of ωB97M-V's).", "of_which_eV": {"zero-point": -0.13, "spin–orbit": -0.04}, "dissociation_energy_of_RuCpCl(CO)⁻_into_these_in_ωB97M-V_eV": 4.71}, {"dissociative attachment": "e⁻ + RuCpCl(CO) → RuCp(CO) + Cl⁻", "eV": {"ωB97M-V": 0.46, "PBE0-D3(BJ)": 0.51, "r²SCAN-D4": 0.57, "B2GP-PLYP-D3(BJ)": 0.66}, "agreement": "They agree on its sign, and span 0.20 eV (43% of ωB97M-V's).", "of_which_eV": {"zero-point": -0.07, "spin–orbit": 0.0}, "dissociation_energy_of_RuCpCl(CO)⁻_into_these_in_ωB97M-V_eV": 2.22}, {"ion pair": "e⁻ + RuCpCl(CO) → RuCp(CO)⁺ + Cl⁻ + e⁻", "eV": {"ωB97M-V": 6.85, "PBE0-D3(BJ)": 7.01, "r²SCAN-D4": 7.16, "B2GP-PLYP-D3(BJ)": 7.02}, "agreement": "They agree on its sign, and span 0.31 eV (5% of ωB97M-V's).", "of_which_eV": {"zero-point": -0.03, "spin–orbit": 0.0}}]}, {"parts": [{"species": "RuCpCl", "name": "chloro(cyclopentadienyl)ruthenium", "spins": {"RuCpCl": "singlet", "RuCpCl⁺": "doublet", "RuCpCl⁻": "doublet"}, "in_ωB97M-V_eV": {"adiabatic ionisation energy": 7.79, "adiabatic electron affinity": 0.87}}, {"species": "CO", "name": "carbon monoxide", "spins": {"CO": "singlet", "CO⁺": "doublet"}, "in_ωB97M-V_eV": {"adiabatic ionisation energy": 14.21}, "notes": ["No form of CO⁻ was found that holds its electron and lies less than 1 eV above CO, in ωB97X-D3(BJ) and without zero-point energy."]}], "thresholds": [{"bond dissociation energy at 0 K": "RuCpCl(CO) → RuCpCl + CO", "eV": {"ωB97M-V": 1.35, "PBE0-D3(BJ)": 1.66, "r²SCAN-D4": 1.85, "B2GP-PLYP-D3(BJ)": 1.64}, "agreement": "They agree on its sign, and span 0.50 eV (37% of ωB97M-V's).", "of_which_eV": {"zero-point": -0.1, "spin–orbit": 0.0}}, {"dissociative ionisation": "e⁻ + RuCpCl(CO) → RuCpCl⁺ + CO + 2 e⁻", "eV": {"ωB97M-V": 9.13, "PBE0-D3(BJ)": 9.28, "r²SCAN-D4": 9.41, "B2GP-PLYP-D3(BJ)": 9.31}, "agreement": "They agree on its sign, and span 0.28 eV (3% of ωB97M-V's).", "of_which_eV": {"zero-point": -0.09, "spin–orbit": 0.01}, "dissociation_energy_of_RuCpCl(CO)⁺_into_these_in_ωB97M-V_eV": 1.27}, {"dissociative ionisation": "e⁻ + RuCpCl(CO) → RuCpCl + CO⁺ + 2 e⁻", "eV": {"ωB97M-V": 15.56, "PBE0-D3(BJ)": 15.63, "r²SCAN-D4": 15.68, "B2GP-PLYP-D3(BJ)": 15.66}, "agreement": "They agree on its sign, and span 0.12 eV (1% of ωB97M-V's).", "of_which_eV": {"zero-point": -0.09, "spin–orbit": 0.0}, "dissociation_energy_of_RuCpCl(CO)⁺_into_these_in_ωB97M-V_eV": 7.7}, {"dissociative attachment": "e⁻ + RuCpCl(CO) → RuCpCl⁻ + CO", "eV": {"ωB97M-V": 0.47, "PBE0-D3(BJ)": 0.86, "r²SCAN-D4": 1.04, "B2GP-PLYP-D3(BJ)": 0.9}, "agreement": "They agree on its sign, and span 0.57 eV (121% of ωB97M-V's).", "of_which_eV": {"zero-point": -0.21, "spin–orbit": -0.02}, "dissociation_energy_of_RuCpCl(CO)⁻_into_these_in_ωB97M-V_eV": 2.23}, {"ion pair": "e⁻ + RuCpCl(CO) → RuCpCl⁻ + CO⁺ + e⁻", "eV": {"ωB97M-V": 14.69, "PBE0-D3(BJ)": 14.84, "r²SCAN-D4": 14.87, "B2GP-PLYP-D3(BJ)": 14.93}, "agreement": "They agree on its sign, and span 0.24 eV (2% of ωB97M-V's).", "of_which_eV": {"zero-point": -0.2, "spin–orbit": -0.02}}]}], "notes": ["In ωB97M-V the lowest dissociative ionisation here is e⁻ + RuCpCl(CO) → RuCpCl⁺ + CO + 2 e⁻, at 9.13 eV. It's the lowest in the other methods too.", "In ωB97M-V the lowest dissociative attachment here is e⁻ + RuCpCl(CO) → RuCp(CO) + Cl⁻, at 0.46 eV. It's the lowest in the other methods too."]}, "structures": [{"species": "RuCpCl(CO)", "spin": "singlet", "in_ωB97X-D3(BJ)": {"parts": [{"part": "Ru", "count": 1, "Hirshfeld_charge_e": 0.31}, {"part": "Cp", "count": 1, "distances_Å": {"Ru–C": [2.132, 2.133, 2.155, 2.206, 2.206]}, "Hirshfeld_charge_e": 0.07}, {"part": "Cl", "count": 1, "distances_Å": {"Ru–Cl": 2.275}, "Hirshfeld_charge_e": -0.34}, {"part": "CO", "count": 1, "distances_Å": {"Ru–C": 1.897}, "Hirshfeld_charge_e": -0.04}], "angles_degrees": {"C–Ru–Cl": [98], "C–Ru–Cp": [127], "Cl–Ru–Cp": [135]}, "zero_point_energy_eV": 2.593, "atoms_Å": "Ru 0.000 0.000 0.000; C -1.899 0.765 0.594; C -2.141 -0.530 -0.007; C -1.686 -0.488 -1.335; C -1.152 0.833 -1.590; C -1.360 1.620 -0.416; H -2.153 1.054 1.612; H -2.526 -1.408 0.511; H -1.656 -1.328 -2.029; H -0.736 1.183 -2.533; H -1.095 2.669 -0.292; Cl 1.130 -1.944 0.343; C 1.386 1.193 0.505; O 2.119 2.027 0.776"}}, {"species": "RuCpCl(CO)⁺", "spin": "doublet", "⟨S²⟩_in_ωB97M-V": 0.76, "spins_relaxed": ["doublet", "quartet"], "starts_relaxed": {"by the learned potential": 32, "by DFT": 3}, "in_ωB97X-D3(BJ)": {"parts": [{"part": "Ru", "count": 1, "Hirshfeld_charge_e": 0.47, "Hirshfeld_spin": 0.71}, {"part": "Cp", "count": 1, "distances_Å": {"Ru–C": [2.166, 2.172, 2.172, 2.179, 2.214]}, "Hirshfeld_charge_e": 0.46, "Hirshfeld_spin": 0.03}, {"part": "Cl", "count": 1, "distances_Å": {"Ru–Cl": 2.185}, "Hirshfeld_charge_e": -0.11, "Hirshfeld_spin": 0.21}, {"part": "CO", "count": 1, "distances_Å": {"Ru–C": 2.009}, "Hirshfeld_charge_e": 0.18, "Hirshfeld_spin": 0.06}], "angles_degrees": {"C–Ru–Cl": [103], "C–Ru–Cp": [124], "Cl–Ru–Cp": [134]}, "zero_point_energy_eV": 2.595, "atoms_Å": "Ru 0.000 0.000 0.000; C -1.839 0.918 0.703; C -2.104 -0.446 0.348; C -1.854 -0.603 -1.049; C -1.380 0.646 -1.549; C -1.388 1.594 -0.471; H -1.963 1.349 1.697; H -2.426 -1.232 1.033; H -1.937 -1.532 -1.615; H -1.051 0.844 -2.571; H -1.104 2.644 -0.549; Cl 1.313 -1.663 -0.533; C 1.186 1.146 1.147; O 1.820 1.814 1.792"}}, {"species": "RuCpCl(CO)⁻", "spin": "doublet", "⟨S²⟩_in_ωB97M-V": 0.76, "spins_relaxed": ["doublet", "quartet"], "starts_relaxed": {"by the learned potential": 28, "by DFT": 3}, "in_ωB97X-D3(BJ)": {"parts": [{"part": "Ru", "count": 1, "Hirshfeld_charge_e": 0.2, "Hirshfeld_spin": 0.76}, {"part": "Cp", "count": 1, "distances_Å": {"Ru–C": [2.171, 2.251, 2.254, 2.313, 2.317]}, "Hirshfeld_charge_e": -0.42, "Hirshfeld_spin": 0.12}, {"part": "Cl", "count": 1, "distances_Å": {"Ru–Cl": 2.379}, "Hirshfeld_charge_e": -0.47, "Hirshfeld_spin": 0.07}, {"part": "CO", "count": 1, "distances_Å": {"Ru–C": 1.816}, "Hirshfeld_charge_e": -0.31, "Hirshfeld_spin": 0.04}], "angles_degrees": {"C–Ru–Cl": [98], "C–Ru–Cp": [131], "Cl–Ru–Cp": [131]}, "zero_point_energy_eV": 2.529, "atoms_Å": "Ru 0.000 0.000 0.000; C -2.071 0.695 0.556; C -2.237 -0.586 -0.044; C -1.776 -0.523 -1.393; C -1.308 0.796 -1.650; C -1.462 1.545 -0.431; H -2.361 0.981 1.567; H -2.607 -1.482 0.456; H -1.738 -1.362 -2.088; H -0.924 1.175 -2.597; H -1.233 2.604 -0.303; Cl 1.109 -2.069 0.384; C 1.361 1.109 0.465; O 2.173 1.904 0.743"}}], "notes_on_the_results": {"doubts": ["ωB97M-V lies 0.39 eV outside the other functionals' range for e⁻ + RuCpCl(CO) → RuCpCl⁻ + CO, so the main value is unsure. In smaller compounds of transition metals where it did so, CCSD(T) usually lay towards the others.", "The doublet of RuCl(CO) lies too close to its quartet to be sure of its spin.", "The quartet of RuCpCl⁻ lies too close to its doublet to be sure of its spin."]}, "run_times": ["ωB97X-D3(BJ) relaxations of a neutral species, with its vibrations, and its single points in four functionals and with spin–orbit coupling, and its ions at that structure, its Hartree–Fock orbitals and its dipole in small fields, in PySCF, 3 runs (12 to 14 atoms): 1,073 to 1,457 s each on 8 vCPUs (Intel Xeon).", "search over the ions' shapes, conformers and spins, with the learned potential OrbMol-v2, 5 runs (4 to 14 atoms): 28 to 109 s each on 4 vCPUs (AMD EPYC).", "ωB97X-D3(BJ) relaxations of a cation, with its vibrations, and its single points in four functionals and with spin–orbit coupling, in PySCF, 3 runs (12 to 14 atoms): 1,057 to 1,763 s each on 8 vCPUs (AMD EPYC).", "ωB97X-D3(BJ) relaxations of an anion, with its vibrations, and its single points in four functionals and with spin–orbit coupling, in PySCF, 3 runs (12 to 14 atoms): 1,727 to 2,615 s each on 8 vCPUs (AMD EPYC, Intel Xeon).", "search over shapes, conformers and spins, with the learned potential OrbMol-v2, 2 runs (4 to 12 atoms): 34 to 40 s each on 4 vCPUs (AMD EPYC).", "ωB97X-D3(BJ) relaxations of a neutral species, with its vibrations, and its single points in four functionals and with spin–orbit coupling, and its ions at that structure, its Hartree–Fock orbitals and its dipole in small fields, in PySCF, 4 runs (1 to 10 atoms): 20 to 1,563 s each on 4 vCPUs (AMD EPYC).", "ωB97X-D3(BJ) relaxations of a cation, with its vibrations, and its single points in four functionals and with spin–orbit coupling, in PySCF, 4 runs (1 to 10 atoms): 14 to 611 s each on 4 vCPUs (AMD EPYC).", "ωB97X-D3(BJ) relaxations of an anion, with its vibrations, and its single points in four functionals and with spin–orbit coupling, in PySCF, 3 runs (1 to 10 atoms): 13 to 885 s each on 4 vCPUs (AMD EPYC).", "ωB97X-D3(BJ) relaxations of an anion, in PySCF (2 atoms): 14 s on 4 vCPUs (AMD EPYC)."]}